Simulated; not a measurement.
{"formula": "AlSiO3", "space_group": "P-31m", "property": "point defect", "of": {"defect": "interstitial H"}, "method": {"name": "r²SCAN supercell at one k-point, searched from several starting structures in PBEsol, corrected for its size, and set against HSE06's band edges", "program": "VASP 6.6.1, with our DFT code for the band edges and the permittivity, and pydefect 0.10.1 for the correction", "known_error": "Hydrogen's levels were 0.07 eV from measured ones on average in eight semiconductors, though in wide gaps it came out deep where a shallow state is also seen; formation energies were 0.5 eV off for Schottky and Frenkel pairs, nearly all in halides, and a like calculation of neutral oxygen vacancies was 0.8 eV off."}, "notes": ["Charges from +1 to −3 were calculated, in a supercell of 80 atoms whose images lie 9.9 Å apart. There, at one mean-value k-point, away from Γ, VASP relaxed 20 defect structures with PBEsol, and then, with r²SCAN, the best at each charge that the defect held. A relaxation stops, often at its first step in the second functional, once it is predicted to gain under 4 meV more in the first or 8 meV in the second, and that gain is counted. One that runs out of steps may have up to 50 meV left. The size correction (after Kumagai and Oba) uses a static permittivity of 6.7 to 6.8 by axis.", "The remaining notes are on the crystal's structure and ground state.", "The gap in r²SCAN is typically 20 to 30% too narrow, by our tests."], "caution": "Some of these results are doubtful; see the notes after them.", "values": {"host_band_gap_eV": 6.81, "stable_charges": [1, -1], "transition_levels": [{"charges": "+1/-1", "above_valence_band_eV": 3.68, "below_conduction_band_eV": 3.13}], "formation_energy_with_fermi_level_at_valence_band_top_eV": {"+1": -0.75, "0": 3.24, "-1": 6.61, "-2": 13.44, "-3": 20.65}, "formation_energy_with_fermi_level_in_mid_gap_eV": 2.66, "growth_for_these_energies": {"favours_the_defect": "most", "chemical_potentials_from_elements_at_0_K_eV": {"H": -0.71}, "in_equilibrium_with": ["H₂ gas at 1000 K and 1 bar"]}, "capture_of_a_carrier": {"charge_before": 0, "captures": "electron", "zero_phonon_line_eV": 3.44, "relaxation_energy_eV": 1.48, "mean_phonon_energy_meV": 97, "huang_rhys_factor": 15.3, "classical_barrier_to_nonradiative_capture_eV": 0.65, "emission_peak_if_radiative_eV": 1.96, "emission_width_at_300_K_eV": 0.91}}, "structure": {"cell": {"a": 4.712, "c": 5.587}, "sites": [["Al", "2c", "1/3", "2/3", 0], ["Si", "2e", 0, 0, 0.292], ["O", "6k", 0.33, 0, 0.1871]], "relaxed_in": "r²SCAN", "starting_structure": "a calculated one from the Alexandria database"}, "ground_state": {"method": "r²SCAN", "program": "our DFT code", "energy_above_hull_meV_per_atom": 82, "magnetic_order": "none"}, "notes_on_the_results": {"notes": ["Aligned by the mean electrostatic potential, HSE06's valence-band top lies 0.67 eV below r²SCAN's, and its conduction-band bottom 0.25 eV above r²SCAN's, whose gap is 5.90 eV with the supercell's settings. Unless it is said below, a deep level stays put while those edges move, so its depth changes by that edge's shift.", "The level (+1/−1) takes more than one electron at once (negative U), and there the charge 0 lies 0.31 eV higher.", "At a charge of +1, it has 1 O at 0.99 Å. At a charge of −1, it has 1 Si at 1.55 Å.", "At a charge of 0 the defect can capture an electron from the conduction-band bottom, which frees 3.44 eV. The atoms then move, by 1.9 amu^½ Å in mass-weighted distance, and give 1.48 eV to phonons, so the emission peaks at 1.96 eV. Of that relaxation, 0.40 eV is the correction for the cell's size, mostly for the ions' polarisation beyond it. The motion and its forces are only those within the cell. By the forces that set off that motion, the phonons' mean energy is 97 meV, and so the Huang–Rhys factor is 15. That makes the band 0.89 eV wide at half its height in the cold, and 0.91 eV at 300 K. The two states' parabolas cross 0.65 eV up, which is the classical barrier to capture without light. Any error in HSE06's gap passes into these energies. This capture is at the level (0/−1), 3.37 eV above the valence-band top and 3.44 eV below the conduction-band bottom. That isn't among the levels above, since the state at a charge of 0 misses being stable by 0.31 eV where it comes nearest. In that state, with one unpaired electron and 48% of the atoms' spin on one H, it has 2 Si at 1.73 to 1.99 Å and 1 O at 2.01 Å. Stiff modes rule the phonons' mean energy, so the Huang–Rhys factor is a lower bound. The electron is taken from its band's edge, though by this method it first traps itself in this crystal, by 1.11 eV, which would lower the zero-phonon line by as much. In our tests in GaN, this method's emission peaks were 0.15 to 0.9 eV too low.", "H₂ is taken as no richer than at 1000 K and 1 bar, and all else is at 0 K. Steam and hydrogen's other gaseous compounds are counted only as solids at 0 K, so in a crystal that hydrogen reduces easily the true formation energy is higher. With the Fermi level less than 0.75 eV above the valence-band top, or less than 0.20 eV below the conduction-band bottom, its energy is below zero, so it would form until it had pushed the Fermi level back.", "The size correction reaches 2.4 eV, so the energy at a charge of −3 is less sure. Only its likeliest places were calculated, so a lower one may have been missed. Only the nearest neighbours are listed, so longer bonds may be left out. HSE06 often makes so wide a gap too narrow, by a few tenths of an eV or, in the widest, by over 2 eV, so levels may lie further from one edge or both than is given, and one just inside the true gap may be missed. The edges' error also passes into the formation energies of charged states, and of those with a shallow or localised carrier."]}, "run_times": {"this_property": ["Our DFT code, r²SCAN single point (10 atoms, 100 k-points): 5 s on 4 vCPUs (AMD EPYC).", "Our DFT code, HSE06 single point with band energies (10 atoms, 4×4×4 k-mesh, bands at 5 k-points): 12 s on 16 vCPUs (AMD EPYC).", "Our DFT code, r²SCAN single point with band energies (10 atoms, 6×6×6 k-mesh, bands at 4 k-points): 6 s on 4 vCPUs (AMD EPYC).", "Our DFT code, r²SCAN DFPT Γ-point phonons, permittivity and Born charges with their ground state (10 atoms, 100 k-points, further k-points of its own for the field's response): 13 s on 16 vCPUs (AMD EPYC).", "pydefect, finite-size charge corrections, 24 runs: 2 to 4 s each on 4 vCPUs, summing to 74 s.", "Its runs, timed or not, include those on the perfect crystal, and any on an element, but not those behind its hull of competing phases."]}}